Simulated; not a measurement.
{"formula": "SrMnGe2O6", "space_group": "C2/c", "property": "dielectric response", "method": {"name": "r²SCAN+U (U = 1.7 eV on Mn) finite displacements for the vibrations and the Born charges, by forces and Berry phases, and HSE06 perturbation theory for the electronic permittivity, at 0 K, in its magnetic order", "program": "dft", "known_error": "In our tests of this method on magnetic insulators in which HSE06 gave a value, most of them with a U, the electronic permittivity was typically 5% from the measured one (12 crystals, whose mean errors reached 10%), and the static one typically 7% (15, many measured at room temperature, whose mean errors reached 21%)."}, "notes": ["Perturbation theory here doesn't take r²SCAN with spin, so the electronic permittivity is HSE06's, on the same structure.", "The indices and the reflectance, at normal incidence, hold well below the gap and above the vibrations, and the polarisability is by Clausius and Mossotti's relation. A single permittivity is a mean over directions, and the single index and the reflectance follow from the mean electronic permittivity. The principal indices are listed lowest first, and the birefringence is their spread.", "Tensors have x along a and y in the plane of a and b, and a Born tensor is that of the atom at its site's listed position, with a row for each direction of the field. An element's sites are numbered in the structure's order.", "The listed frequencies are harmonic, at Γ and transverse, with each degenerate set given once. Stability away from Γ wasn't calculated.", "The remaining notes are on the crystal's structure and ground state.", "In our tests on oxides of divalent Mn or Ni, the gap in r²SCAN with a U was mostly too narrow, by up to 1.8 eV.", "r²SCAN+U can choose the wrong magnetic order, or give one to a crystal that really has none."], "structure": {"cell": {"a": 10.395, "b": 9.42, "c": 5.529, "beta": 104.74}, "sites": [["Sr", "4e", 0, 0.1914, 0.25], ["Mn", "4e", 0, 0.5936, 0.25], ["Ge", "8f", 0.2178, 0.0953, 0.7812], ["O", "8f", 0.1108, 0.413, 0.1392], ["O", "8f", 0.142, 0.2544, 0.6823], ["O", "8f", 0.1465, 0.0219, 0.0181]], "relaxed_in": "r²SCAN+U (U = 1.7 eV on Mn)", "starting_structure": "a calculated one from the Materials Project"}, "values": {"static_permittivity": 9.82, "electronic_permittivity": 3.28, "ionic_permittivity": 6.54, "refractive_index": 1.81, "principal_refractive_indices": [1.791, 1.81, 1.831], "birefringence": 0.04, "reflectance_below_the_gap": 0.083, "electronic_polarisability_Å3_per_formula_unit": 13.5, "static_permittivity_tensor": [[11.2, 0, -0.71], [0, 8.67, 0], [-0.71, 0, 9.58]], "electronic_permittivity_tensor": [[3.29, 0, 0.07], [0, 3.28, 0], [0.07, 0, 3.27]], "born_charges_e": [{"site": "Sr", "mean": 2.51, "tensor": [[2.49, 0, 0.11], [0, 2.46, 0], [0.11, 0, 2.58]]}, {"site": "Mn", "mean": 2.48, "tensor": [[2.58, 0, 0.16], [0, 2.58, 0], [0.12, 0, 2.29]]}, {"site": "Ge", "mean": 3.28, "tensor": [[3.09, -0.27, -0.01], [0.2, 3.2, -0.09], [0.02, 0.04, 3.54]]}, {"site": "O1", "mean": -1.91, "tensor": [[-2.28, 0.16, -0.25], [0.04, -1.74, -0.09], [-0.25, -0.03, -1.71]]}, {"site": "O2", "mean": -1.85, "tensor": [[-1.73, 0.51, -0.19], [0.47, -2.09, 0.14], [-0.18, 0.03, -1.73]]}, {"site": "O3", "mean": -2.01, "tensor": [[-1.61, -0.21, 0.31], [-0.14, -1.89, 0.64], [0.28, 0.73, -2.53]]}], "infrared_active_frequencies_cm-1": [85, 139, 141, 155, 176, 195, 213, 219, 226, 235, 266, 270, 295, 309, 339, 348, 361, 382, 413, 462, 484, 689, 743, 765, 801, 812, 825], "permittivity_that_each_adds": [1.05, 0.05, 0.07, 0.46, 0.16, 0.88, 0.06, 0.03, 0.04, 0.01, 0.6, 0.08, 0.25, 1.13, 0.15, 0.65, 0.03, 0.01, 0.05, 0.01, 0.15, 0.23, 0.09, 0.21, 0.08, 0.02, 0.01], "other_optical_frequencies_cm-1": [68, 100, 114, 115, 126, 136, 153, 175, 193, 216, 234, 252, 254, 261, 264, 285, 308, 338, 372, 384, 395, 419, 483, 521, 690, 739, 792, 794, 821, 822], "highest_polar_longitudinal_frequency_cm-1": 863}, "ground_state": {"method": "r²SCAN+U", "program": "dft", "energy_above_hull_meV_per_atom": 0, "magnetic_order": "antiferromagnetic"}, "notes_on_the_results": {"notes": ["Of the 6.54 that the ions add to the mean permittivity, 1.13 comes from the vibration at 309 cm⁻¹ (kinetic energy 76% O and 16% Ge), 1.05 from that at 85 cm⁻¹ (51% Sr, 25% O and 16% Mn) and 0.88 from that at 195 cm⁻¹ (51% O, 25% Ge and 20% Mn). The polar vibrations' mean frequency, weighted by what each adds and taken over inverse squares, is 167 cm⁻¹.", "The lowest optical vibration's kinetic energy is 51% Sr, 35% Ge and 12% O, and the highest one's 91% O.", "The structure's symmetry forbids piezoelectricity.", "For comparison, the crystal was relaxed again and calculated wholly in PBEsol, with a U of 3.9 eV on Mn. Its volume there is 0.3% smaller. Its gap on the k-mesh is then 1.67 eV. That gives a mean electronic permittivity of 3.76 and a static one of 10.6, with the lowest vibration at 67 cm⁻¹. That relaxation, and any run in PBEsol with phonons or Berry phases, count in this record's times, but not in its values."]}, "run_times": {"this_property": ["r²SCAN+U finite-difference Γ-point phonons with their ground state (40 atoms, 36 k-points, spin-polarised): 63 min on 16 vCPUs (AMD EPYC).", "r²SCAN+U single point with Berry-phase polarisation, 18 runs (40 atoms, 54 k-points, spin-polarised): 3.1 to 21 min each on 16 vCPUs, summing to 2.2 h.", "r²SCAN+U single point with Berry-phase polarisation, 13 runs (40 atoms, 54 k-points, spin-polarised): 40 to 58 s each on one H100 GPU, summing to 9.2 min.", "HSE06 single point (40 atoms, 12 k-points, spin-polarised): 62 s on 16 vCPUs (Intel Xeon 6975P-C).", "HSE06 DFPT permittivity and Born charges with their ground state (40 atoms, 12 k-points, spin-polarised): 37 min on 32 vCPUs (AMD EPYC).", "PBEsol+U single point, 2 runs (40 atoms, spin-polarised): 31 s (20 k-points) and 2.7 min (72 k-points) on 4 vCPUs.", "PBEsol+U relaxation (40 atoms, 20 k-points, spin-polarised, 6 steps): 57 s on 4 vCPUs (AMD EPYC 9R14).", "PBEsol+U single point with band energies, 2 runs (40 atoms, 72 k-points, spin-polarised): 85 s (bands at 27 k-points) and 7.3 min (bands at 59 k-points) on 4 vCPUs.", "PBEsol+U DFPT Γ-point phonons, permittivity and Born charges with their ground state (40 atoms, 36 k-points, 144-point k-mesh for the field's response in a reduced basis, spin-polarised): 9.5 min on one H100 GPU.", "Together these used 73 vCPU-hours and 19 min of an H100."]}}